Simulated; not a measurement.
{"formula": "Ca2SiO4", "space_group": "Pnma", "property": "vacancy", "of": {"defect": "O vacancy", "site": ["O", "8d", 0.1623, 0.5555, 0.297], "charge": 0}, "method": {"name": "r²SCAN supercell, relaxed in a fixed cell", "program": "dft", "known_error": "In 25 pure metals the vacancy's energy was 0.3 eV from the measured one on average and up to 1.1 eV off, and O's in twelve oxides 0.8 eV and up to 1.9; no alloy or metallic compound was checked, and of magnetic compounds only two oxides, whose O vacancies were 0.3 and 0.9 eV too high."}, "notes": ["It is in a supercell of 112 atoms that repeats every 12.2 Å.", "In the compound the chemical potential of O is at most its element's, and wherever it is lower, the vacancy costs less by as much.", "Only the neutral defect was calculated, though in a crystal with a gap a charged one may cost less.", "An element's sites are numbered in the order in which the structure lists them.", "The remaining notes are on the crystal's structure and ground state.", "The gap in r²SCAN is typically 20 to 30% too narrow, by our tests."], "structure": {"cell": {"a": 11.208, "b": 6.747, "c": 5.075}, "sites": [["Ca", "4a", 0, 0, 0], ["Ca", "4c", 0.2193, 0.25, 0.4904], ["Si", "4c", 0.4036, 0.25, 0.9272], ["O", "4c", 0.0391, 0.25, 0.7027], ["O", "4c", 0.4073, 0.25, 0.2475], ["O", "8d", 0.1623, 0.5555, 0.297]], "relaxed_in": "r²SCAN", "starting_structure": "a measured one from the Crystallography Open Database"}, "values": {"formation_energy_with_its_atom_put_in_its_element_eV": 6.36, "the_same_with_no_atom_moved_eV": 6.53, "element_as": "O₂ molecules", "change_of_net_moment_muB": 0.0}, "ground_state": {"method": "r²SCAN", "program": "dft", "energy_above_hull_meV_per_atom": 0, "magnetic_order": "none"}, "notes_on_the_results": {"notes": ["Of the sites that DFT relaxed, the cheapest is O3.", "Relaxing moves the nearest atom, Si, by 0.13 Å inwards.", "The crystal's gap in r²SCAN is 4.80 eV, and the vacancy leaves 2.0 electrons in it, about 2.3 eV above the valence band.", "A learned potential (PET-OMat) gave DFT its first guesses, and found no other low minimum by pushing the atoms around this vacancy. Also relaxed: O2, 0.03 eV higher (its largest move is Si's 0.13 Å and its highest filled level lies about 1.9 eV above the valence band); O1, 0.14 eV higher (its largest move is Si's 0.16 Å and its highest filled level lies about 2.2 eV above the valence band)."]}, "run_times": {"this_property": ["The learned potential PET-OMat, relaxations of a supercell with a vacancy (111 atoms, 3 defect positions): 82 s on 16 vCPUs (Intel Xeon).", "r²SCAN relaxation in a fixed cell, 4 runs (4 k-points): from 93 s (112 atoms, 4 steps) to 2.5 min (111 atoms, 4 steps) on 16 vCPUs (AMD EPYC), summing to 7.8 min.", "r²SCAN single point, 12 runs (111 atoms): from 18 s (4 k-points) to 3.5 min (4 k-points, spin-polarised) on 16 vCPUs, summing to 23 min.", "r²SCAN single point, 2 runs (28 atoms): 5 s (16 k-points) and 11 s (64 k-points) on 4 vCPUs (AMD EPYC).", "Together these used 8.5 vCPU-hours.", "Its runs, timed or not, include those on the perfect crystal, but not any shared ones behind its element's energy."]}}